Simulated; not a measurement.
{"formula": "CuV3O8", "space_group": "P-1", "property": "surface energy and band edges", "of": {"face": "(1 0 -2)", "termination": "O, with O at 1.01 Å beneath it as cut"}, "method": {"name": "r²SCAN on a slab, with HSE06 for the band edges that are marked so", "program": "dft", "known_error": "Magnets with a gap are untested, and on ten faces of other crystals ionisation energies were on average 0.8 eV too low in r²SCAN and 0.4 eV off in HSE06, and up to 1.7 and 1.1 too low."}, "notes": ["The slab was started in the crystal's magnetic order, and no other was tried at the face.", "The band edges given are the crystal's own.", "The surface stress is rough: in our test on one face of a metal, it went from 0.8 to 1.9 N/m with the mesh and the thickness.", "The moments are sizes, for each element's outermost atoms, however deep those lie. Each is within a sphere whose radius is about 0.4 of its atom's shortest bond, so a change in that bond at the face changes the value by that alone.", "The cut isn't flat, but goes round some atoms.", "The cut breaks 3.5 Cu–O (1.91 Å) and 3.5 V–O (1.98 Å) bonds per nm², for the two new faces together.", "The slab's atoms weren't shaken in DFT, so any distortion that orders the orbitals at the face may have been missed. In our tests with a U on six faces whose ions have a choice of orbitals, shaking lowered two surface energies, by 12 and 23%.", "The slab is bare and stoichiometric. A learned potential (PET-OMat) chose its cut and starting positions, from which r²SCAN relaxed it, with its middle held. A reconstruction may have been missed.", "The remaining notes are on the crystal's structure and ground state.", "r²SCAN binds monovalent Cu in oxides too weakly against divalent Cu and the metal, by about 0.1 eV for each Cu atom in our test against measurement. So it makes Cu₂O unstable against CuO and Cu, though the real one is stable.", "r²SCAN can choose the wrong magnetic order, or give one to a crystal that really has none."], "caution": "Some of these results are doubtful; see the notes after them.", "values": {"surface_energy_J_per_m2": 0.4, "ionisation_energy_eV": 6.82, "electron_affinity_eV": 6.39, "ionisation_energy_hse06_eV": 8.48, "electron_affinity_hse06_eV": 6.08, "work_function_eV": 6.43, "gap_at_face_eV": 0.0, "tensile_surface_stress_averaged_over_directions_N_per_m": 0.2, "outer_atoms_move_out_from_slab_middle_A": {"O": 0.04}, "moment_within_spheres_of_topmost_atoms_μB": {"V": 0.03, "Cu": 0.41}, "their_moment_within_spheres_in_the_crystal_μB": {"V": 0.03, "Cu": 0.61}}, "structure": {"cell": {"a": 4.88, "b": 5.186, "c": 6.547, "alpha": 82.51, "beta": 88.49, "gamma": 66.7}, "sites": [["Cu", "1a", 0, 0, 0], ["V", "1b", 0, 0, 0.5], ["V", "2i", 0.3659, 0.3225, 0.7257], ["O", "2i", 0.2161, 0.2368, 0.9389], ["O", "2i", 0.2324, 0.2127, 0.5361], ["O", "2i", 0.2356, 0.8515, 0.2595], ["O", "2i", 0.2533, 0.6916, 0.6776]], "relaxed_in": "r²SCAN", "starting_structure": "a calculated one from the Open Quantum Materials Database", "slab": {"atoms": 72, "thickness_A": 16.0, "surface_cell": {"a": 5.19, "b": 10.93, "gamma": 92.5}}}, "ground_state": {"method": "r²SCAN", "program": "dft", "energy_above_hull_meV_per_atom": 27, "magnetic_order": "ferrimagnetic"}, "notes_on_the_results": {"notes": ["Relaxing moves O atoms by up to 1.2 Å, so the values are of a face that has rearranged, and may no longer end as it was cut.", "The slab has no gap. That may be because its faces have states of their own, but also because its d or f electrons have filled other orbitals than in the crystal, so all its values are doubtful.", "HSE06 was run on a mesh that is coarse for a slab with no gap, so its band edges are less sure.", "The remaining notes are on the crystal's structure and ground state.", "The crystal's relaxation began in space group C2/m with 12 atoms in the primitive cell, and didn't keep that symmetry.", "Without a U, the gap in r²SCAN of a compound with moments on an open d shell can be several times too narrow."]}, "run_times": {"this_property": ["The learned potential PET-OMat, first guess at the structure, which DFT may not use (24 atoms): 11 s on 4 vCPUs (AMD EPYC).", "The learned potential PET-OMat, screening and relaxations of candidate slabs, 4 runs: from 4.2 min (at most 96 atoms, 1 face) to 17 min (at most 96 atoms, 14 faces) on 16 vCPUs (AMD EPYC), summing to 35 min.", "r²SCAN relaxation in a fixed cell, 10 runs (spin-polarised, cell with vacuum): from 1.9 min (72 atoms, 12 k-points, 9 steps) to 7.2 min (72 atoms, 15 k-points, 12 steps) on 16 vCPUs, summing to 36 min.", "r²SCAN single point, 16 runs (spin-polarised): from 29 s (24 atoms, 120 k-points) to 4.9 min (48 atoms, 55 k-points, cell with vacuum) on 16 vCPUs, summing to 30 min.", "HSE06 single point with band energies (12 atoms, 48 k-points, bands at 6 k-points, spin-polarised): 47 s on 16 vCPUs (AMD EPYC).", "r²SCAN single point with band energies (12 atoms, 48 k-points, bands at 1 k-point, spin-polarised): 11 s on 4 vCPUs (AMD EPYC).", "r²SCAN single point with band energies, 4 runs (spin-polarised): from 10 s (12 atoms, 140 k-points, bands at 1 k-point) to 4.7 min (72 atoms, 24 k-points, bands at 22 k-points, cell with vacuum) on 16 vCPUs, summing to 12 min.", "HSE06 single point, 3 runs (48 atoms, 8 k-points, spin-polarised, cell with vacuum): 73 min to 4.3 h each on 16 vCPUs (AMD EPYC), summing to 6.7 h.", "HSE06 single point, unfinished (72 atoms, 6 k-points, spin-polarised, cell with vacuum): 5.2 h on 16 vCPUs (AMD EPYC).", "Together these used 220 vCPU-hours.", "These runs were for 4 cuts of its faces together."]}}